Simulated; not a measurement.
{"formula": "Cu5MnBr12", "space_group": "C2/m", "property": "magnetic ground state among collinear orders", "method": {"name": "r²SCAN+U+rVV10 (U = 1.7 eV on Mn)", "program": "dft", "known_error": "On oxides and halides with a U in our tests, it told rightly whether a magnet has a net moment or is an antiferromagnet in 158 of 184, missed measured ordered moments by 0.3 μB on average, and gave an order to 10 of 11 that really have none. Its competing phases and elements may have used any of our builds. Put on one zero, their energies agreed within 0.13 meV per atom in nine of ten, but about one magnetic run in fifty ended in another state."}, "notes": ["The moments are spins alone, and a site's is that within a sphere whose radius is about 0.4 of its atom's shortest bond.", "A label such as Cu1 counts that element's sites, in the structure's order.", "r²SCAN binds monovalent Cu in halides too weakly against divalent Cu and the metal, by 0.3 to 0.5 eV for each Cu atom in our tests against measurement. So it makes the real CuCl, CuBr and CuI unstable, and halides with less Cu too stable."], "caution": "Some of these results are doubtful; see the notes after them.", "values": {"magnetic_order": "antiferromagnetic", "kind_of_order_is_decided_in_this_method": true, "net_moment_μB_per_formula_unit": 0.0, "site_moments_μB": {"Cu1": [0.49, -0.49], "Cu2": [0.49, -0.49], "Cu3": [0.49, -0.49], "Mn": [4.47, -4.47], "Br2": [0.17, -0.17], "Br3": [0.1, -0.1], "Br4": [0.16, -0.16, 0.0]}, "list_of_orders": [{"order": "the ground state's order (spins opposed in none of the Cu3–Mn pairs at 3.54 Å, half of the Cu1–Cu2 pairs at 3.55 Å and none of the Cu2–Cu3 pairs at 6.46 Å)", "energy_meV_per_magnetic_atom": -12.8}, {"order": "spins opposed in all of the Cu3–Mn pairs at 3.54 Å, half of the Cu1–Cu2 pairs at 3.55 Å and half of the Cu2–Cu3 pairs at 6.46 Å", "energy_meV_per_magnetic_atom": -8.2}, {"order": "spins opposed in all of the Cu3–Mn pairs at 3.54 Å, all of the Cu1–Cu2 pairs at 3.55 Å and all of the Cu2–Cu3 pairs at 6.46 Å", "energy_meV_per_magnetic_atom": -7.6}, {"order": "Cu opposed to Mn (spins opposed in all of the Cu3–Mn pairs at 3.54 Å, none of the Cu1–Cu2 pairs at 3.55 Å and none of the Cu2–Cu3 pairs at 6.46 Å)", "energy_meV_per_magnetic_atom": -6.5}, {"order": "parallel spins", "energy_meV_per_magnetic_atom": 0}]}, "structure": {"cell": {"a": 6.993, "b": 10.593, "c": 12.481, "beta": 79.18}, "sites": [["Cu", "2a", 0, 0, 0], ["Cu", "4g", 0, 0.3336, 0], ["Cu", "4h", 0, 0.1689, 0.5], ["Mn", "2d", 0, 0.5, 0.5], ["Br", "4i", 0.1752, 0, 0.3874], ["Br", "4i", 0.4252, 0, 0.8802], ["Br", "8j", 0.1734, 0.3232, 0.3746], ["Br", "8j", 0.0771, 0.166, 0.1187]], "relaxed_in": "r²SCAN+U+rVV10 (U = 1.7 eV on Mn)", "starting_structure": "a calculated one from the Alexandria database"}, "ground_state": {"method": "r²SCAN+U+rVV10", "program": "dft", "energy_above_hull_meV_per_atom": 14}, "notes_on_the_results": {"notes": ["By their coarse meshes of k-points, the list's energies can be several meV off.", "The crystal's relaxation moved far from the starting structure.", "Spins are parallel out to 3.51 Å, and opposed in half of the Cu1–Cu2 pairs at 3.53 Å and in all of the Cu3–Cu3 pairs at 3.58 Å.", "This is the lowest state found from 17 collinear starts. The list's distances and energies, per Cu or Mn atom, are from rougher runs with fewer k-points, on the structure relaxed from parallel spins. With the two compared states relaxed and with the full k-points, this state lies 13.8 meV per Cu or Mn atom below parallel spins. The list leaves out further states, from −6.4 up.", "In its magnetic order, a distortion shifts atoms by up to 0.01 Å, which is averaged out in the structure that is given.", "The crystal has moments on Cu, which has no U, and in our tests on such compounds the gap in r²SCAN+U+rVV10 was typically a third of HSE06's."]}}